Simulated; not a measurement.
{"formula": "ScZr2AgN", "space_group": "P4/mmm", "property": "plasma frequency and Fermi velocity", "method": {"name": "r²SCAN", "program": "The DFT code and BoltzTraP2 26.3.1", "known_error": "In our tests on 28 metals, its plasma frequencies missed the measured ones by 13% in the median and were mostly too high, most of all in the magnets Fe and FeSn, at 1.7 and 2.6 times the measured."}, "notes": ["BoltzTraP2 interpolated the bands from 224 irreducible k-points. The sums over the Fermi surface are at 300 K, without spin–orbit coupling. The plasma frequency is Drude's, unscreened. All electrons are taken to have one mean free path λ, which isn't calculated. Correlations that make electrons heavier are left out."], "values": {"plasma_frequency_eV": 3.38, "rms_fermi_velocity_1e5_m_per_s": 4.06, "resistivity_times_mean_free_path_1e-16_ohm_m2": 18.5, "lowest_plasma_frequency_eV": 2.69, "highest_plasma_frequency_eV": 3.68, "resistivity_times_mean_free_path_along_best_axis_1e-16_ohm_m2": 16.3, "resistivity_times_mean_free_path_along_worst_axis_1e-16_ohm_m2": 25.6}, "structure": {"cell": {"a": 4.464, "c": 4.407}, "sites": [["Sc", "1a", 0, 0, 0], ["Zr", "2e", 0, 0.5, 0.5], ["Ag", "1c", 0.5, 0.5, 0], ["N", "1b", 0, 0, 0.5]], "relaxed_in": "r²SCAN", "starting_structure": "a calculated one from the Alexandria database"}, "ground_state": {"method": "r²SCAN", "program": "dft", "energy_above_hull_meV_per_atom": 49, "magnetic_order": "none"}, "notes_on_the_results": {"notes": ["The plasma frequency is 3.68 eV in the ab plane and 2.69 along c, with a root mean square of 3.38. On their own k-mesh, these sums have 0.47 states per eV and atom at the Fermi level.", "The resistivity times λ is 16.3 × 10⁻¹⁶ Ω m² in the ab plane and 25.6 along c, with a harmonic mean of 18.5."]}, "run_times": {"this_property": ["r²SCAN single point with band energies, 3 runs (5 atoms, 490 k-points): from 11 s (bands at 100 k-points) to 14 s (bands at 320 k-points) on 4 vCPUs (AMD EPYC), summing to 38 s.", "BoltzTraP2, band interpolation and Boltzmann transport, 2 runs (5 atoms, 5 bands): 6 s (100 irreducible k-points) and 6 s (224 irreducible k-points) on 4 vCPUs (Intel Xeon).", "Together these used 3.3 vCPU-minutes."]}}